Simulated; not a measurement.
{"formula": "Rb6(AsF6)F6", "space_group": "R-3", "property": "orbital make-up of the electronic states", "method": {"name": "r²SCAN, with Löwdin's projections of the states", "program": "our DFT code", "known_error": "In our tests on 61 crystals, our DFT code and VASP agreed within 0.05 eV on a centre and 1 point on a share nine times in ten, but another choice of orbitals often changes a share by 10 to 60% of itself, and typically moves a centre by 0.1 eV, or by 0.3 for an early metal's d and 0.7 for a metal's p."}, "notes": ["Our DFT code projects the states on free atoms' orbitals, made orthogonal by Löwdin's method, and our own script averages over energy, so counts and shares are approximate.", "A shell's centre is the mean energy of the middle 80% of its filled states, over all its element's atoms, and its marks are the means around their 10% and 90% points. Its count includes its share of the bonds, so a formally empty shell has one too.", "What a shell has below the lowest energy that is counted, as in the 2s bands of N, O and F, is left out, so its count can be short.", "Energies are from the Fermi level, and states are counted down to −12 eV, or −17 for Rb 4p and As 4s. A shell may have gaps between its marks, so its centre is a mean and needn't be a level. Weight in a distant band can pull a mark far out, and the centre too.", "Densities of states are of both spins, and are converged to about 5%, except beside narrow peaks and in dips. Those at the Fermi level are averaged over about 0.1 eV, so beside a steep edge they take in its tail.", "The empty d shell of Rb isn't projected on, though those of Ca, Sr and Ba are. So the other atoms' figures take in part of that weight, and can read up to about a fifth higher than they would beside one of those three.", "The rest of the states lies in shells that aren't named, such as most elements' outer s, or in no orbital, as between the atoms. Most metals' empty p shells aren't projected on, so their neighbours' counts and shares take in part of that weight.", "These states are calculated without spin–orbit coupling, which would split Rb 4p.", "The remaining notes are on the crystal's structure and ground state.", "r²SCAN can give a metal moments that are too large, or that the real one lacks, and can choose the wrong order."], "caution": "The crystal's structure or ground state is in some doubt; see the notes after the results.", "structure": {"cell": {"a": 10.688, "c": 13.892}, "sites": [["Rb", "18f", 0.0081, 0.2636, 0.7536], ["As", "3a", 0, 0, 0], ["F", "18f", 0.0071, 0.2547, 0.2572], ["F", "18f", 0.0728, 0.1536, 0.0721]], "relaxed_in": "r²SCAN", "starting_structure": "a calculated one from the Alexandria database"}, "values": {"filled_shells": {"Rb 4p": {"electrons_per_atom": 6.0, "centre_eV": -7.35, "lower_mark_eV": -7.5, "upper_mark_eV": -7.0}, "As 4s": {"electrons_per_atom": 0.6, "centre_eV": -10.49, "lower_mark_eV": -10.5, "upper_mark_eV": -10.5}, "As 4p": {"electrons_per_atom": 0.9, "centre_eV": -6.58, "lower_mark_eV": -7.0, "upper_mark_eV": -6.4}, "F 2p": {"electrons_per_atom": 5.6, "centre_eV": -1.96, "lower_mark_eV": -5.5, "upper_mark_eV": -0.3}}, "states_at_the_fermi_level_per_eV_per_atom": 0.61, "mean_states_per_eV_per_atom_in_ranges_from_the_fermi_level": {"−1.5 to 0 eV": 1.23, "−0.3 to 0 eV": 1.6, "0 to 0.3 eV": 0.18, "0 to 1.5 eV": 0.035}, "shares_at_the_fermi_level_percent": {"F 2p": 96, "the rest": 4}, "states_at_the_fermi_level_per_eV_per_atom_of_its_element": {"As 4s": 0.0, "As 4p": 0.001, "F 2p": 0.93}}, "ground_state": {"method": "r²SCAN", "program": "our DFT code", "energy_above_hull_meV_per_atom": 73, "magnetic_order": "ferromagnetic", "kind_of_order_is_decided_in_this_method": false}, "notes_on_the_results": {"notes": ["Within 1.5 eV of the Fermi level the density of states, per eV and atom and averaged over about 0.1 eV, is highest (4.30) at −0.40 eV. It stays above half of that from −0.53 to −0.23 eV. Within 1.5 eV of the Fermi level it is lowest (0.000) at the upper end of that range.", "The remaining notes are on the crystal's structure and ground state.", "The magnetic order is undecided, since the lowest states are too close to rank with confidence.", "The ground state's Fermi level lies about 0.1 eV below a gap of about 4.8 eV, with 1 hole between them for every 19 atoms. The crystal's carriers and moments are those of holes in its anions' p bands. A functional without exact exchange spreads such holes too far, and so can a hybrid on the same symmetric structure. A real crystal would probably trap them, on single anions or in bonds between two, and not be a magnetic metal."]}, "run_times": {"this_property": ["Our DFT code, r²SCAN single point with density of states (19 atoms, 5×5×5 k-mesh, 9×9×9 k-mesh for the density of states, spin-polarised): 2.0 min on 16 vCPUs (Intel Xeon)."]}}